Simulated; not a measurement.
{"material": "amorphous SiO₂/largely crystalline HfO₂ with an oxide layer of 50% Dy and 50% Sn", "family": "dipole layers between amorphous silica and largely crystalline hafnia", "design": {"dopant": "Sn", "codopant": "Dy", "share": 50}, "added_cations_1e14_per_cm2": {"Dy": 3.63, "Sn": 3.63}, "method": "Learned potentials made this structure. NEP89 quenched the two films, and PET-MAD relaxed them, and then, with every mass set to 25 u, melted the middle of the stack at 5000 K, held it at 3200 K for 4.5 ps, cooled it to 1400 K in 9 ps and then to 100 K, and relaxed it. r²SCAN in our DFT code at 500 eV (PAW, Γ point, dipole correction) then relaxed it for up to 12 steps, towards 0.12 eV/Å. Atoms tagged 0 stayed where the potentials put them, and those tagged 2 moved as one body. The undoped stacks' and crystalline oxides' values were calculated beforehand in our DFT code, with the same PAW files. A threshold shift is the vacuum step of a blank, which is the same stack with a layer of HfO₂, less this stack's. The learned potential is poor for open 4f shells, so it melted Y in place of Dy, and only the DFT relaxation tells the two apart. There Dy is trivalent, with its 4f electrons held in the core, so their levels are left out of the gap.", "check_against_measurements": "This method missed its check: for six elements, differences between mean shifts were 0.32 V off, where 0.25 was allowed and predicting no change gives 0.44. That supports a large change's direction, and not its size. The other quantities are unchecked. Measured with Dy alone, in other stacks: about −0.25 V from a 1 nm cap, of which an unknown share reached the interface (Van Elshocht et al., Journal of Vacuum Science and Technology B 27, 209, 2009). No measured shift was compared for Sn.", "limits": "There is no silicon channel, gate metal or fixed charge, and the layer was put at the interface by hand. The potentials have no explicit long-range electrostatics. PET-MAD's energies favour large dipoles more than r²SCAN's do, so it probably exaggerates differences between layers. The slab's free faces can set its gap. The melt's height is fixed by an assumed volume for each oxide, which the added thickness mostly repeats.", "note": "This is one small glass. Its step scatters from glass to glass by 0.6 to 1.2 V, depending on the layer, so only the mean of many is a prediction. A state's shares are as our DFT code divides it among the atoms, and another division would give other shares.", "caution": "Some of these results are doubtful; see the notes after them.", "zero_of_the_shifts": "The blank only adds HfO₂ to HfO₂, which should shift nothing, yet its vacuum step lies 0.26 ± 0.05 V from that of the stack with no layer, for an unknown cause. So the zero of these shifts is unsure by about that much, and those from the blank were mostly more negative than the measured ones. This layer's mean shift is negative from the blank and positive from the stack with no layer, so the calculation doesn't show which way it moves a threshold.", "threshold_shift_of_all_cells_V": {"mean": -0.231, "standard_error": 0.069, "cells": 121, "mean_from_the_stack_with_no_layer": 0.03}, "r2SCAN": {"vacuum_step_hafnia_less_silica_eV": -1.179, "slab_gap_eV": 3.133, "highest_filled_state_shares": {"Si": 0.0, "O": 0.95, "Hf": 0.03, "Dy": 0.01, "Sn": 0.01}, "lowest_empty_state_shares": {"Si": 0.01, "O": 0.57, "Hf": 0.06, "Dy": 0.02, "Sn": 0.33}, "threshold_shift_V": -0.365, "largest_force_left_eV_per_angstrom": 0.231, "dopants": {"Dy": {"effective_coordination_number": 5.43, "oxygen_bond_angstrom": 2.272, "share_of_its_oxygens_on_Si": 0.37, "share_of_its_oxygens_on_Hf": 0.47}, "Sn": {"effective_coordination_number": 4.67, "oxygen_bond_angstrom": 2.03, "share_of_its_oxygens_on_Si": 0.33, "share_of_its_oxygens_on_Hf": 0.56}}, "Si_O_Si_bridges": 43, "oxygens_on_one_Si": 10, "O_O_bonds": 0}, "structure_from_the_learned_potentials": {"cell_angstrom": [10.5, 10.5, 29.0], "elements": "Si O Si Si Si O O O O Si O O Si O O O O O Si O O Si O O Si Si O Si O Si O O O O Si O O Si O Si O O O Si Si O Si Si Si O Si O O O Si O O O O O O O O Si O O O O O Si O O Hf O Hf O O O O O O Hf O O O Hf Hf O Hf O O Hf Hf Hf O O Hf O Hf O O Hf Hf Hf O Hf O O O Hf O O Hf Hf Hf O O O O O O Hf O O Hf O O O O O O O O O O Hf O O Hf Hf O O O O O O O Dy Sn Dy O Dy O O O O O Sn Dy O O O O O Sn Sn", "tags": "0000100111000100000111001101100111011011100001101100001110011011110010002212121222122121222221112111211221222211221221211221112222211111121111111111111111111111111111", "positions_angstrom": [[8.664, 9.329, 6.193], [10.185, 8.838, 6.132], [7.684, 6.596, 6.046], [7.259, 2.282, 8.472], [8.881, 8.55, 11.194], [2.057, 10.131, 6.114], [5.978, 1.662, 7.678], [3.218, 5.472, 11.592], [4.832, 7.56, 11.857], [2.852, 2.41, 9.007], [9.453, 3.037, 5.199], [3.985, 9.291, 7.589], [4.941, 5.082, 6.219], [10.204, 0.06, 9.157], [10.035, 4.465, 7.448], [1.264, 8.725, 8.178], [8.048, 9.364, 7.713], [1.68, 3.224, 8.245], [7.469, 8.053, 8.513], [5.585, 2.09, 16.282], [3.649, 7.299, 9.555], [1.915, 9.941, 12.235], [6.226, 5.941, 5.703], [8.746, 0.332, 5.583], [5.332, 4.399, 9.136], [4.235, 6.44, 10.849], [8.416, 2.32, 7.357], [9.259, 0.834, 10.218], [4.195, 3.248, 9.286], [5.539, 1.998, 6.132], [4.389, 0.881, 5.862], [10.212, 8.161, 10.314], [9.298, 4.88, 12.055], [8.976, 10.232, 11.416], [3.386, 0.126, 6.904], [2.304, 1.983, 10.452], [0.458, 5.043, 9.879], [2.026, 5.938, 6.067], [10.125, 2.02, 10.909], [4.813, 9.181, 11.72], [6.798, 3.711, 9.037], [6.88, 1.986, 5.21], [7.811, 8.13, 5.445], [4.512, 8.522, 8.89], [0.859, 4.606, 8.362], [7.854, 1.38, 9.678], [1.135, 2.216, 11.505], [1.22, 8.806, 6.556], [0.323, 5.065, 11.49], [5.426, 5.46, 10.327], [9.922, 4.499, 5.819], [8.8, 5.603, 5.424], [1.813, 5.718, 7.668], [5.887, 7.891, 8.372], [9.896, 10.129, 16.587], [0.919, 6.288, 12.386], [6.128, 9.715, 12.47], [4.932, 5.23, 7.823], [3.539, 5.602, 5.601], [1.723, 9.706, 10.636], [1.376, 1.01, 12.584], [0.9, 5.006, 5.303], [4.795, 9.564, 10.13], [0.63, 9.254, 9.542], [7.727, 8.179, 10.112], [8.819, 8.005, 12.686], [4.967, 3.49, 5.908], [1.839, 7.519, 5.814], [3.492, 9.805, 12.458], [8.409, 1.913, 5.786], [7.998, 6.759, 7.661], [3.024, 1.074, 8.147], [6.156, 5.279, 22.275], [7.268, 3.529, 21.984], [4.779, 10.399, 19.693], [9.989, 0.026, 21.787], [6.572, 3.575, 18.309], [7.598, 1.78, 23.798], [9.949, 2.529, 13.955], [4.79, 1.776, 23.75], [9.988, 3.522, 21.783], [3.492, 0.026, 23.374], [7.814, 0.464, 14.484], [2.02, 0.025, 21.982], [7.27, 0.031, 21.985], [1.999, 8.943, 18.59], [0.904, 1.776, 22.264], [6.047, 5.396, 20.174], [0.906, 8.776, 22.266], [2.348, 8.777, 23.796], [2.347, 1.779, 23.79], [8.744, 3.526, 23.372], [0.906, 5.275, 22.265], [10.047, 3.435, 19.574], [8.692, 1.755, 19.091], [0.316, 10.069, 17.948], [6.157, 8.78, 22.273], [8.687, 5.69, 15.198], [9.747, 6.888, 19.399], [3.147, 0.251, 18.6], [4.74, 0.029, 21.79], [4.826, 7.018, 19.738], [4.284, 7.509, 15.984], [8.743, 0.028, 23.373], [7.6, 5.277, 23.801], [2.145, 5.188, 18.39], [10.042, 1.777, 23.743], [4.79, 5.278, 23.749], [2.018, 7.026, 21.983], [6.154, 1.779, 22.274], [8.859, 5.011, 19.039], [5.926, 5.207, 16.252], [3.492, 7.025, 23.375], [3.49, 3.526, 23.374], [9.769, 0.035, 19.706], [9.987, 7.025, 21.783], [4.79, 8.776, 23.746], [3.483, 8.557, 19.846], [2.347, 5.276, 23.795], [3.196, 7.064, 14.392], [5.547, 1.765, 20.135], [8.746, 7.027, 23.374], [7.6, 8.783, 23.8], [0.538, 1.685, 20.165], [5.038, 3.699, 19.613], [0.676, 5.194, 20.123], [4.739, 7.027, 21.79], [10.042, 5.274, 23.74], [4.739, 3.526, 21.791], [2.019, 3.528, 21.978], [10.042, 8.772, 23.742], [5.415, 7.52, 17.887], [0.657, 8.911, 20.182], [2.954, 8.67, 16.861], [3.683, 3.571, 18.168], [7.154, 8.654, 17.868], [8.68, 8.8, 19.418], [7.268, 7.03, 21.99], [4.393, 3.852, 16.172], [7.718, 5.05, 17.086], [8.544, 3.228, 16.565], [6.057, 8.776, 20.096], [3.505, 5.494, 19.785], [9.869, 8.901, 15.565], [3.27, 5.77, 16.824], [8.334, 6.984, 17.754], [2.819, 2.296, 15.965], [3.932, 0.558, 16.533], [6.437, 9.647, 14.419], [10.322, 7.379, 14.119], [6.66, 8.273, 15.845], [9.759, 0.345, 13.712], [5.965, 0.04, 18.005], [1.189, 3.739, 12.054], [0.964, 7.02, 18.293], [0.792, 4.946, 14.656], [8.378, 10.396, 17.191], [9.365, 4.343, 13.978], [0.799, 2.865, 15.899], [0.053, 0.834, 15.764], [0.892, 9.163, 13.195], [0.774, 3.706, 17.96], [4.584, 9.557, 15.095], [3.795, 4.194, 14.335], [2.562, 5.433, 13.481], [7.283, 1.819, 17.473]]}, "structure_after_r2SCAN": {"cell_angstrom": [10.5, 10.5, 29.0], "elements": "Si O Si Si Si O O O O Si O O Si O O O O O Si O O Si O O Si Si O Si O Si O O O O Si O O Si O Si O O O Si Si O Si Si Si O Si O O O Si O O O O O O O O Si O O O O O Si O O Hf O Hf O O O O O O Hf O O O Hf Hf O Hf O O Hf Hf Hf O O Hf O Hf O O Hf Hf Hf O Hf O O O Hf O O Hf Hf Hf O O O O O O Hf O O Hf O O O O O O O O O O Hf O O Hf Hf O O O O O O O Dy Sn Dy O Dy O O O O O Sn Dy O O O O O Sn Sn", "tags": "0000100111000100000111001101100111011011100001101100001110011011110010002212121222122121222221112111211221222211221221211221112222211111121111111111111111111111111111", "positions_angstrom": [[8.664, 9.329, 6.193], [10.185, 8.838, 6.132], [7.684, 6.596, 6.046], [7.259, 2.282, 8.472], [8.887, 8.572, 11.2], [2.057, 10.131, 6.114], [5.978, 1.662, 7.678], [3.14, 5.443, 11.483], [4.723, 7.542, 11.88], [2.859, 2.415, 9.003], [9.453, 3.037, 5.199], [3.985, 9.291, 7.589], [4.941, 5.082, 6.219], [10.203, 0.052, 9.113], [10.035, 4.465, 7.448], [1.264, 8.725, 8.178], [8.048, 9.364, 7.713], [1.68, 3.224, 8.245], [7.469, 8.053, 8.513], [5.581, 1.822, 15.875], [3.639, 7.298, 9.528], [1.95, 9.972, 12.192], [6.226, 5.941, 5.703], [8.746, 0.332, 5.583], [5.336, 4.404, 9.137], [4.187, 6.427, 10.822], [8.416, 2.32, 7.357], [9.265, 0.84, 10.164], [4.211, 3.241, 9.272], [5.539, 1.998, 6.132], [4.389, 0.881, 5.862], [10.229, 8.193, 10.336], [9.112, 4.681, 12.051], [8.973, 10.256, 11.367], [3.386, 0.126, 6.904], [2.33, 2.009, 10.46], [0.313, 4.98, 9.839], [2.026, 5.938, 6.067], [10.154, 2.024, 10.809], [4.809, 9.164, 11.719], [6.804, 3.718, 9.03], [6.88, 1.986, 5.21], [7.811, 8.13, 5.445], [4.512, 8.522, 8.89], [0.859, 4.606, 8.362], [7.842, 1.376, 9.671], [1.124, 2.209, 11.478], [1.22, 8.806, 6.556], [0.071, 4.972, 11.435], [5.412, 5.465, 10.336], [9.922, 4.499, 5.819], [8.8, 5.603, 5.424], [1.813, 5.718, 7.668], [5.887, 7.891, 8.372], [9.84, 10.132, 16.42], [0.71, 6.221, 12.233], [6.195, 9.628, 12.373], [4.932, 5.23, 7.823], [3.539, 5.602, 5.601], [1.765, 9.744, 10.591], [1.4, 1.023, 12.564], [0.9, 5.006, 5.303], [4.779, 9.549, 10.134], [0.64, 9.267, 9.538], [7.747, 8.157, 10.112], [8.808, 8.115, 12.731], [4.967, 3.49, 5.908], [1.839, 7.519, 5.814], [3.529, 9.864, 12.465], [8.409, 1.913, 5.786], [7.998, 6.759, 7.661], [3.024, 1.074, 8.147], [6.017, 5.121, 21.946], [7.129, 3.371, 21.656], [4.65, 10.245, 19.357], [9.85, -0.131, 21.458], [6.358, 3.461, 17.791], [7.459, 1.622, 23.47], [9.951, 2.436, 13.727], [4.65, 1.619, 23.422], [9.849, 3.364, 21.454], [3.353, -0.132, 23.045], [7.774, 0.376, 14.471], [1.881, -0.132, 21.653], [7.13, -0.127, 21.656], [1.881, 8.791, 18.306], [0.765, 1.618, 21.935], [5.944, 5.23, 19.823], [0.767, 8.618, 21.937], [2.208, 8.619, 23.467], [2.208, 1.621, 23.461], [8.605, 3.368, 23.043], [0.767, 5.117, 21.936], [9.939, 3.282, 19.243], [8.566, 1.76, 18.719], [0.276, 9.998, 17.741], [6.018, 8.623, 21.944], [8.546, 5.695, 15.052], [9.638, 6.738, 19.15], [3.061, 0.059, 18.218], [4.601, -0.129, 21.462], [4.715, 6.856, 19.394], [3.994, 7.134, 15.711], [8.604, -0.129, 23.044], [7.461, 5.12, 23.472], [1.969, 5.026, 18.127], [9.902, 1.619, 23.414], [4.651, 5.12, 23.42], [1.879, 6.868, 21.654], [6.014, 1.622, 21.945], [8.763, 4.789, 18.655], [5.666, 5.195, 15.858], [3.353, 6.868, 23.046], [3.351, 3.368, 23.045], [9.602, -0.064, 19.383], [9.848, 6.867, 21.454], [4.651, 8.618, 23.417], [3.369, 8.387, 19.529], [2.208, 5.118, 23.466], [2.576, 6.948, 14.245], [5.445, 1.612, 19.792], [8.607, 6.869, 23.045], [7.461, 8.625, 23.471], [0.402, 1.518, 19.851], [4.936, 3.535, 19.278], [0.544, 5.057, 19.809], [4.6, 6.869, 21.461], [9.903, 5.117, 23.411], [4.6, 3.369, 21.462], [1.88, 3.37, 21.649], [9.903, 8.614, 23.413], [5.283, 7.372, 17.522], [0.522, 8.727, 19.866], [2.819, 8.474, 16.548], [3.584, 3.364, 17.846], [7.064, 8.557, 17.673], [8.573, 8.677, 19.194], [7.129, 6.872, 21.661], [4.377, 3.54, 15.944], [7.496, 5.095, 16.756], [8.313, 3.276, 15.994], [5.929, 8.607, 19.775], [3.408, 5.312, 19.449], [9.934, 8.957, 15.366], [3.035, 5.535, 16.547], [8.151, 6.818, 17.684], [2.935, 1.901, 15.655], [3.998, 0.12, 16.166], [6.703, 9.269, 14.246], [10.537, 7.322, 14.086], [7.26, 8.17, 15.732], [9.725, 0.266, 13.616], [5.784, -0.2, 17.653], [1.13, 3.751, 11.989], [0.832, 6.864, 17.99], [0.622, 4.832, 14.538], [8.36, 10.354, 17.134], [9.184, 4.171, 14.026], [1.023, 2.752, 15.541], [-0.105, 0.928, 15.685], [0.922, 9.162, 13.102], [0.705, 3.501, 17.627], [4.828, 8.932, 14.892], [3.485, 4.016, 14.219], [2.317, 5.246, 13.268], [7.293, 1.754, 16.973]]}, "notes_on_the_results": {"known_limit": "Where our DFT code holds a lanthanide's 4f shell in the core, it uses pslibrary's PAW files with an added f projector. That projector was set by agreement with VASP, so a repeat in VASP isn't wholly independent. "}, "run_times": ["melt and quench of 2 cells with the learned potential PET-MAD, 64 runs (166 atoms): 2,540 to 7,335 s each on 4 vCPUs (AMD EPYC, Intel Xeon).", "r²SCAN relaxation in our DFT code, 127 runs (166 atoms): 110 to 2,167 s each on 16 vCPUs (AMD EPYC, Intel Xeon).", "HSE06 single point in our DFT code, 3 runs (166 atoms): 571 to 743 s each on 16 vCPUs (AMD EPYC)."]}